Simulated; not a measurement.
{"formula": "Nb3Cr8Si8", "space_group": "Pnma", "property": "magnetic ground state among collinear orders", "method": {"name": "r²SCAN", "program": "dft", "known_error": "On metals of V to Ni other than oxides and halides in our tests, it told rightly whether a magnet has a net moment or is an antiferromagnet in 82 of 96, made strong magnets' net moments 14% too large on average, and gave moments to 13 of 22 that have no magnetic order. Its competing phases and elements may have used any of our builds. Put on one zero, their energies agreed within 0.13 meV per atom in nine of ten, but about one magnetic run in fifty ended in another state."}, "notes": ["The moments are spins alone, and a site's is that within a sphere whose radius is about 0.4 of its atom's shortest bond.", "A label such as Nb1 counts that element's sites, in the structure's order.", "Plain r²SCAN's moments in the antiferromagnetic metals that we tested were about right where the measured ones are large, but 1 to 2 μB too high where those are about 2 μB or less. Plain r²SCAN also gives moments, small or large, to many metals that have no magnetic order.", "r²SCAN's large moments on Cr made several metals' volumes over 5% too large in our tests."], "caution": "Some of these results are doubtful; see the notes after them.", "values": {"magnetic_order": "antiferromagnetic", "kind_of_order_is_decided_in_this_method": true, "net_moment_μB_per_formula_unit": 0.0, "site_moments_μB": {"Nb1": [0.07, -0.07], "Nb2": [0.08, -0.08], "Cr1": [2.55, -2.55], "Cr2": [1.71, -1.71], "Cr3": [1.76, -1.76], "Cr4": [2.3, -2.3], "Cr5": [2.0, -2.0, 1.77, -1.77], "Cr6": [1.56, -1.56, 1.48, -1.48], "Si2": [0.04, -0.04], "Si4": [0.04, -0.04], "Si6": [0.03, -0.03]}, "list_of_orders": [{"order": "the ground state's order (spins opposed in all of the Cr6–Cr6 pairs at 2.36 Å, all of the Cr1–Cr4 pairs at 2.58 Å, all of the Cr2–Cr3 pairs at 2.72 Å, half of the Cr3–Cr6 pairs at 2.89 Å and all of the Cr1–Cr4 pairs at 3.07 Å)", "energy_meV_per_magnetic_atom": -73}, {"order": "spins opposed in all of the Cr6–Cr6 pairs at 2.36 Å, all of the Cr1–Cr4 pairs at 2.58 Å, none of the Cr2–Cr3 pairs at 2.72 Å, half of the Cr3–Cr6 pairs at 2.89 Å and all of the Cr1–Cr4 pairs at 3.07 Å", "energy_meV_per_magnetic_atom": -63}, {"order": "spins opposed in all of the Cr6–Cr6 pairs at 2.36 Å, all of the Cr1–Cr4 pairs at 2.58 Å, all of the Cr2–Cr3 pairs at 2.72 Å, half of the Cr3–Cr6 pairs at 2.89 Å and none of the Cr1–Cr4 pairs at 3.07 Å", "energy_meV_per_magnetic_atom": -56}, {"order": "parallel spins on Cr1, Cr2, Cr3, Cr4 and Cr5 with Cr6 opposed (0.3 to 2.4 μB on Cr)", "energy_meV_per_magnetic_atom": 0}]}, "structure": {"cell": {"a": 13.182, "b": 4.861, "c": 15.818}, "sites": [["Nb", "4c", 0.0668, 0.25, 0.1956], ["Nb", "4c", 0.2489, 0.25, 0.4716], ["Nb", "4c", 0.3661, 0.25, 0.0426], ["Cr", "4c", 0.1206, 0.25, 0.9941], ["Cr", "4c", 0.1366, 0.25, 0.6571], ["Cr", "4c", 0.3123, 0.25, 0.7477], ["Cr", "4c", 0.456, 0.25, 0.5937], ["Cr", "8d", 0.0596, 0.0029, 0.3769], ["Cr", "8d", 0.1354, 0.0077, 0.826], ["Si", "4c", 0.0507, 0.25, 0.5169], ["Si", "4c", 0.208, 0.25, 0.3071], ["Si", "4c", 0.2742, 0.25, 0.8971], ["Si", "4c", 0.4124, 0.25, 0.1991], ["Si", "4c", 0.4495, 0.25, 0.4394], ["Si", "4c", 0.4976, 0.25, 0.747], ["Si", "8d", 0.2132, 0.0005, 0.116]], "relaxed_in": "r²SCAN", "starting_structure": "a calculated one from the Materials Project"}, "ground_state": {"method": "r²SCAN", "program": "dft", "energy_above_hull_meV_per_atom": 0}, "notes_on_the_results": {"notes": ["By their coarse meshes of k-points, the list's energies can be several meV off.", "Spins are opposed in all of the Cr6–Cr6 pairs at 2.36 Å and in all of the Cr5–Cr5 pairs at 2.40 Å.", "This is the lowest state found from 112 collinear starts (one more did not converge). The list's distances and energies, per Cr, are from rougher runs with fewer k-points, on one structure close to the final one. With the two compared states relaxed and with the full k-points, this state lies 59 meV per Cr below the state whose large Cr spins are parallel. The list leaves out further states, from −35 up.", "In its magnetic order, a distortion shifts atoms by up to 0.03 Å, which is averaged out in the structure that is given."]}}